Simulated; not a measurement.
{"material": "amorphous Sn₆₅Ga₂₇Zn₈ oxide", "family": "amorphous oxide semiconductors", "design": {"base": "Sn", "second": "Zn", "second_percent": 8, "third": "Ga", "third_percent": 27, "fourth": null, "fourth_percent": 0}, "nominal_atomic_percent": {"Ga": 9.69, "O": 64.09, "Sn": 23.34, "Zn": 2.87}, "method": "One cell of this glass, which learned potentials quenched from the melt and DFT then relaxed. One cell's values scatter about the glass's. Springs kept the hot anions from pairing. So fast a quench leaves more disorder than a real glass has, and the composition may really crystallise or unmix. VASP then calculated the cells in r²SCAN+rVV10 at one k-point, without spin. A cell counts as relaxed if no force is over 0.15 eV/Å. A learned potential proposes how the ions follow a strain or a field, and directions in which it slides are pinned. That can leave one cell's modulus a fifth too high. The moduli are Voigt's averages, an upper bound. Neighbours are counted within 1.32 times the cation's usual distance to its three nearest anions, and their means are over the cations. The mean bond length averages each kind of bond's median. The formation energy is from the elements' crystals and molecules, whose runs had their own cutoff and k-meshes, with no correction. The electrons' responses are plain r²SCAN's. ε∞ is from our DFT code, by perturbation theory on a 3×3×3 mesh, with the cells as VASP had relaxed them. The ions' part of κ is VASP's, with Born charges from a finite field at one k-point. The spectrum is VASP's, of independent electrons on a 3×3×3 mesh, with the empty bands raised by HSE06's shift. Tauc's line is fitted where α is 30,000 to 200,000 per cm, and no gap is given where it ends well below the cells' lowest transitions. The index is at 633 nm, from our DFT code's ε∞, with that spectrum's dispersion.", "check_against_measurements": {"summary": "Against measurements on dense films and bulk glasses of oxides and oxynitrides, this method's mean error, and its root-mean-square error in a change, were: density 1% low and 5% (45 cases); Young's modulus 18% low and 21% (29 cases); index 1% high and 3% (34 cases); dielectric constant κ 3% low and 37% (76 cases); Tauc gap 13% low and 23% (31 cases, and 1 with no value). Over amorphous materials of all sorts, they were 1% high and 2% for 50 bond lengths, and 1% high and 13% for 53 coordination numbers. No formation energy or thermal conductivity was compared. Those cases had ε∞ from VASP's finite field at one k-point, so the index and κ with our DFT code's ε∞ haven't been compared with measurements.", "properties": {"density": {"bar": "met", "least_change_taken_as_resolved": "12%"}, "Young's modulus": {"bar": "missed, with an error in a change of 21% (23% among films), against a bar of 11% and 64% for predicting no change", "least_change_taken_as_resolved": "26%"}, "refractive index": {"bar": "missed, with an error in a change of 4.1% among films, against a bar of 3.5% and 19% for predicting no change", "least_change_taken_as_resolved": "7%"}, "dielectric constant κ": {"bar": "missed, with an error in a change of 37% (45% among films), against a bar of 15% and 90% for predicting no change", "least_change_taken_as_resolved": "57%"}, "mean bond length": {"bar": "missed, with an error in a change of 2.7% among films, against a bar of 2% and 22% for predicting no change", "least_change_taken_as_resolved": "4%"}, "mean coordination number": {"bar": "missed, with an error in a change of 13% (15% among films), against a bar of 10% and 69% for predicting no change", "least_change_taken_as_resolved": "17%"}}}, "atoms_in_the_cell": {"Ga": 10, "O": 66, "Sn": 24, "Zn": 3}, "density_g_per_cm3": 6.179, "youngs_modulus_gpa": 127.586, "mean_coordination": 5.459, "mean_bond_length_angstrom": 2.016, "formation_energy_ev_per_atom": -1.801, "static_dielectric_constant": 13.525, "refractive_index": 2.076, "bulk_modulus_gpa": 114.689, "shear_modulus_gpa": 48.527, "electronic_dielectric_constant": 4.111, "hse06_gap_between_levels_at_gamma_ev": 2.364, "failures": [], "structure_from_the_learned_potential": {"cubic_cell_side_angstrom": 10.895, "positions_angstrom": {"Ga": [[1.312, 0.976, 4.379], [4.143, 2.185, 2.069], [2.915, 3.95, 4.536], [4.933, 5.071, 6.791], [5.164, 6.506, 1.16], [8.026, 8.067, 1.313], [6.023, 6.951, 9.425], [6.356, 9.192, 7.106], [9.636, 3.589, 0.48], [7.58, 2.037, 2.395]], "O": [[1.009, 6.749, 1.898], [4.387, 3.457, 3.492], [7.636, 3.702, 3.563], [7.907, 3.034, 0.791], [3.104, 0.622, 1.858], [4.31, 6.364, 7.923], [4.458, 2.713, 0.319], [3.455, 4.089, 6.3], [8.561, 1.481, 9.271], [4.33, 7.242, 10.434], [1.915, 5.166, 3.648], [2.499, 9.087, 0.682], [1.984, 6.581, 8.797], [9.514, 9.42, 4.742], [1.155, 9.124, 3.0], [8.346, 9.202, 10.467], [5.483, 5.122, 9.758], [1.898, 6.933, 5.853], [3.137, 1.107, 7.603], [5.7, 6.802, 2.921], [3.245, 3.52, 8.88], [2.757, 10.819, 4.495], [2.201, 0.948, 10.047], [2.848, 9.231, 8.763], [0.972, 9.646, 6.821], [6.55, 4.383, 7.042], [1.368, 4.783, 10.536], [10.337, 6.772, 4.289], [8.555, 0.524, 1.403], [10.402, 4.462, 1.848], [5.779, 8.665, 8.778], [0.217, 10.452, 0.396], [10.261, 3.614, 4.502], [0.295, 0.873, 2.77], [8.557, 0.92, 6.702], [0.532, 1.534, 7.792], [7.643, 6.664, 8.576], [6.755, 8.157, 5.507], [2.12, 2.906, 1.828], [5.875, 1.385, 2.328], [10.329, 10.131, 8.797], [4.294, 8.682, 6.292], [9.748, 8.727, 1.84], [5.974, 2.421, 9.051], [3.277, 7.742, 3.475], [5.038, 5.765, 5.057], [10.539, 7.405, 10.239], [0.605, 4.062, 7.941], [8.403, 1.138, 3.812], [3.505, 5.425, 0.968], [10.619, 2.113, 10.78], [10.66, 0.801, 5.326], [4.961, 9.779, 3.94], [8.158, 5.866, 5.176], [4.896, 9.214, 1.403], [5.868, 0.039, 6.802], [9.948, 6.535, 7.718], [5.993, 4.743, 1.477], [8.29, 6.557, 2.665], [8.384, 9.098, 7.34], [9.022, 3.493, 7.015], [6.781, 7.162, 0.325], [1.876, 2.55, 5.194], [9.508, 4.405, 9.701], [5.009, 0.092, 10.02], [7.619, 9.177, 2.856]], "Sn": [[1.528, 10.734, 8.432], [6.21, 3.565, 10.726], [1.652, 4.864, 1.642], [9.404, 5.084, 3.549], [0.231, 5.695, 9.148], [8.405, 7.779, 4.342], [9.329, 0.096, 10.486], [9.529, 10.474, 2.953], [8.246, 5.38, 7.119], [4.977, 7.814, 4.548], [3.367, 5.391, 9.793], [4.208, 9.261, 10.375], [3.204, 9.658, 2.703], [1.369, 7.231, 3.956], [2.114, 2.887, 7.24], [4.076, 1.696, 9.445], [0.636, 8.472, 0.974], [5.966, 4.833, 3.479], [9.921, 10.272, 6.606], [1.314, 1.219, 0.982], [2.829, 7.755, 7.336], [9.105, 8.112, 8.93], [9.192, 2.227, 5.328], [10.029, 2.713, 8.599]], "Zn": [[6.981, 1.228, 7.9], [4.265, 10.728, 5.711], [6.099, 10.346, 2.432]]}}, "structure_relaxed_by_dft": {"cubic_cell_side_angstrom": 10.884, "positions_angstrom": {"Ga": [[1.313, 0.985, 4.364], [4.13, 2.193, 2.071], [2.914, 3.965, 4.537], [4.934, 5.067, 6.795], [5.149, 6.525, 1.17], [8.015, 8.041, 1.31], [5.992, 6.935, 9.398], [6.339, 9.192, 7.094], [9.627, 3.601, 0.485], [7.574, 2.023, 2.391]], "O": [[0.996, 6.748, 1.887], [4.39, 3.464, 3.495], [7.636, 3.69, 3.563], [7.903, 3.026, 0.788], [3.091, 0.621, 1.864], [4.326, 6.383, 7.916], [4.45, 2.716, 0.315], [3.443, 4.098, 6.306], [8.552, 1.474, 9.263], [4.312, 7.235, 10.421], [1.9, 5.173, 3.646], [2.501, 9.09, 0.678], [1.986, 6.567, 8.777], [9.506, 9.403, 4.741], [1.148, 9.126, 2.999], [8.323, 9.179, 10.452], [5.465, 5.101, 9.733], [1.904, 6.924, 5.839], [3.137, 1.107, 7.589], [5.716, 6.811, 2.927], [3.226, 3.518, 8.874], [2.756, 10.81, 4.493], [2.213, 0.941, 10.041], [2.841, 9.22, 8.764], [0.986, 9.615, 6.816], [6.549, 4.348, 7.02], [1.356, 4.782, 10.528], [10.325, 6.769, 4.29], [8.548, 0.516, 1.402], [10.402, 4.446, 1.87], [5.782, 8.673, 8.782], [0.214, 10.448, 0.385], [10.256, 3.613, 4.534], [0.288, 0.885, 2.755], [8.539, 0.895, 6.691], [0.537, 1.53, 7.787], [7.624, 6.638, 8.559], [6.748, 8.142, 5.503], [2.12, 2.908, 1.83], [5.862, 1.382, 2.322], [10.325, 10.115, 8.783], [4.292, 8.675, 6.292], [9.74, 8.716, 1.829], [5.977, 2.427, 9.045], [3.272, 7.729, 3.463], [5.022, 5.757, 5.05], [10.526, 7.397, 10.218], [0.602, 4.06, 7.928], [8.408, 1.13, 3.81], [3.495, 5.426, 0.982], [10.624, 2.134, 10.753], [10.653, 0.796, 5.328], [4.958, 9.764, 3.935], [8.141, 5.854, 5.168], [4.905, 9.19, 1.397], [5.852, 0.058, 6.8], [9.938, 6.529, 7.692], [5.987, 4.745, 1.48], [8.29, 6.537, 2.653], [8.373, 9.078, 7.327], [9.011, 3.47, 7.029], [6.775, 7.135, 0.311], [1.873, 2.555, 5.187], [9.488, 4.417, 9.691], [5.012, 0.103, 10.013], [7.615, 9.158, 2.854]], "Sn": [[1.532, 10.722, 8.424], [6.204, 3.566, 10.724], [1.648, 4.865, 1.644], [9.404, 5.075, 3.56], [0.229, 5.693, 9.126], [8.388, 7.77, 4.33], [9.303, 0.08, 10.471], [9.537, 10.457, 2.953], [8.24, 5.356, 7.108], [4.966, 7.805, 4.548], [3.359, 5.378, 9.794], [4.219, 9.257, 10.361], [3.205, 9.649, 2.701], [1.362, 7.23, 3.947], [2.108, 2.886, 7.229], [4.081, 1.703, 9.425], [0.638, 8.471, 0.962], [5.975, 4.837, 3.478], [9.918, 10.248, 6.599], [1.314, 1.227, 0.974], [2.817, 7.755, 7.328], [9.076, 8.086, 8.916], [9.179, 2.213, 5.332], [10.029, 2.706, 8.614]], "Zn": [[6.974, 1.244, 7.883], [4.261, 10.734, 5.703], [6.102, 10.335, 2.434]]}}, "run_times": ["melt and quench on the learned potential PET-MAD-S 1.6, 3 runs (100 to 103 atoms): 2,400 to 3,637 s each on 16 vCPUs (AMD EPYC, Intel Xeon).", "r²SCAN response to a field in our DFT code, 4 runs (100 to 103 atoms): 27 to 32 s each on one H100."]}